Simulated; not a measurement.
{"formula": "Hf", "space_group": "P6_3/mmc", "property": "the elastic constants, and the bulk, shear and Young's moduli", "method": {"name": "small strains, starting from the crystal as relaxed in revPBE+D3", "program": "our DFT code", "run_in": "revPBE+D3", "as_run": ["Our DFT code strained the relaxed crystal, in revPBE+D3."], "in_general": "The cell is strained slightly along each independent direction, its atoms are relaxed, and the elastic constants are read from the stresses, in the ground state's own method and magnetic order. The moduli are Hill's means for a dense polycrystal at 0 K. They say how a perfect crystal gives at first, and nothing of when it yields or breaks. Our DFT code, VASP or ABINIT gives the forces and stresses, and our own scripts fit the constants to them. Outside our DFT code they also relax the atoms, and they correct VASP's stress for its cutoff."}, "notes": ["Our DFT code strained the relaxed crystal, in revPBE+D3."], "values": {"bulk_modulus_in_GPa": 112, "shear_modulus_in_GPa": 60, "Young's_modulus_in_GPa": 153}, "structure": {"cell": {"a": 3.166, "c": 5.013}, "sites": [["Hf", "2c", "1/3", "2/3", 0.25]], "relaxed_in": "revPBE+D3", "starting_structure": "a measured one from the Crystallography Open Database"}, "notes_on_the_results": {"notes": ["Elastic constants in GPa (atoms relaxed under strains of about 2%, x along a and y in the plane of a and b): C₁₁ = 192, C₁₂ = 71.3, C₁₃ = 67.9, C₃₃ = 210, C₄₄ = 56.4.", "A polycrystal, by Hill's mean: bulk modulus 112 GPa, shear modulus 60.3 GPa, Young's modulus 153 GPa, Poisson's ratio 0.27."]}, "run_times": {"this_calculation": ["Our DFT code, revPBE+D3 relaxation in a fixed cell for the elastic constants, 2 runs (2 atoms, 10,816 k-points, 1 step): 7 to 14 s each on 4 vCPUs.", "Our DFT code, revPBE+D3 relaxation in a fixed cell for the elastic constants, 2 runs (2 atoms, 10,816 k-points, 3 steps): 21 to 28 s each on 16 vCPUs (AMD EPYC).", "Together these used 14 vCPU-minutes."]}}